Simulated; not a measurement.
{"formula": "CH7N7O4", "space_group": "Pc", "property": "orbital make-up of the electronic states", "method": {"name": "r²SCAN+rVV10, with Löwdin's projections of the states", "program": "our DFT code", "known_error": "In our tests on 61 crystals, our DFT code and VASP agreed within 0.05 eV on a centre and 1 point on a share nine times in ten, but another choice of orbitals often changes a share by 10 to 60% of itself, and typically moves a centre by 0.1 eV, or by 0.3 for an early metal's d and 0.7 for a metal's p."}, "notes": ["Our DFT code projects the states on free atoms' orbitals, made orthogonal by Löwdin's method, and our own script averages over energy, so counts and shares are approximate.", "A shell's centre is the mean energy of the middle 80% of its filled states, over all its element's atoms, and its marks are the means around their 10% and 90% points. Its count includes its share of the bonds, so a formally empty shell has one too.", "Energies are from the valence-band top, and states are counted down to −12 eV. A shell may have gaps between its marks, so its centre is a mean and needn't be a level. Weight in a distant band can pull a mark far out, and the centre too.", "The shares of the highest filled and the lowest empty state are means over any states that are degenerate with them. Those within 0.3 eV can differ, since a flatter band nearby can outweigh that state.", "The rest of the states lies in shells that aren't named, such as most elements' outer s, or in no orbital, as between the atoms.", "The remaining notes are on the crystal's structure and ground state.", "In a crystal of molecules, the gap in r²SCAN+rVV10 was typically 35 to 45% narrower than by G₀W₀ in our tests."], "caution": "Some of these results are doubtful; see the notes after them.", "structure": {"cell": {"a": 3.35, "b": 7.258, "c": 13.778, "beta": 95.1}, "sites": [["C", "2a", 0.0064, 0.0295, -0.0034], ["H", "2a", 0.0626, 0.127, 0.6186], ["H", "2a", 0.0482, 0.3546, 0.8515], ["H", "2a", 0.2102, 0.0639, 0.372], ["H", "2a", 0.266, 0.2166, 0.4701], ["H", "2a", 0.6569, 0.2217, 0.8232], ["H", "2a", 0.7509, 0.2853, 0.9992], ["H", "2a", 0.819, 0.0825, 0.1316], ["O", "2a", 0.295, 0.3511, 0.6727], ["O", "2a", 0.3324, 0.4041, 0.3046], ["O", "2a", 0.5214, 0.4378, 0.5367], ["O", "2a", 0.5667, 0.1432, 0.2585], ["N", "2a", 0.1644, 0.0951, 0.4415], ["N", "2a", 0.4486, 0.4671, 0.6224], ["N", "2a", 0.4752, 0.3072, 0.2438], ["N", "2a", 0.5577, 0.3602, 0.1516], ["N", "2a", 0.9019, 0.1953, 0.9594], ["N", "2a", 0.9346, 0.2265, 0.8599], ["N", "2a", 0.9513, 0.0081, 0.5888]], "relaxed_in": "r²SCAN+rVV10", "starting_structure": "a measured one from the Crystallography Open Database"}, "values": {"filled_shells": {"C 2p": {"electrons_per_atom": 1.8, "centre_eV": -6.34, "lower_mark_eV": -9.2, "upper_mark_eV": -4.2}, "H 1s": {"electrons_per_atom": 0.5, "centre_eV": -7.56, "lower_mark_eV": -10.2, "upper_mark_eV": -4.5}, "O 2p": {"electrons_per_atom": 4.4, "centre_eV": -3.64, "lower_mark_eV": -8.7, "upper_mark_eV": -1.2}, "N 2p": {"electrons_per_atom": 3.2, "centre_eV": -5.31, "lower_mark_eV": -9.3, "upper_mark_eV": -0.7}}, "shares_within_0.3_eV_of_the_valence_band_top_percent": {"N 2p": 92, "H 1s": 4, "O 2p": 1, "the rest": 3}, "shares_within_0.3_eV_of_the_conduction_band_bottom_percent": {"O 2p": 58, "N 2p": 39, "the rest": 3}, "shares_of_the_highest_filled_state_percent": {"N 2p": 93, "H 1s": 3, "the rest": 3}, "shares_of_the_lowest_empty_state_percent": {"O 2p": 56, "N 2p": 38, "H 1s": 1, "the rest": 4}}, "ground_state": {"method": "r²SCAN+rVV10", "program": "our DFT code", "energy_above_hull_meV_per_atom": 481, "magnetic_order": "none"}, "notes_on_the_results": {"notes": ["What a shell has below the lowest energy that is counted, as in the 2s bands of N, O and F, is left out, so its count can be short. That limit may run through a band here, so the marks and centres of H 1s may depend on it.", "The remaining notes are on the crystal's structure and ground state.", "Its volume ends 8% smaller and its cell's a ends 7% shorter than in the measured structure from which it began. The calculation leaves out thermal and zero-point expansion."]}, "run_times": {"this_property": ["Our DFT code, r²SCAN+rVV10 single point with density of states (38 atoms, 96 k-points, 544-point k-mesh for the density of states): 3.5 min on 16 vCPUs (Intel Xeon)."]}}